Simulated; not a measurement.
{"formula": "BiMn3(BO3)4", "space_group": "C2", "property": "refractive index and optical absorption", "method": {"name": "r²SCAN+U by independent particles, moved to HSE06's gap, without excitons, local fields, phonons or spin–orbit coupling", "program": "dft", "known_error": "We have no test on magnets, and in our tests on 54 other crystals with direct gaps over 1.2 eV, it missed the refractive index measured below the gap by 3% on average."}, "notes": ["The onsets share the error of HSE06's gap. In our tests on 44 magnetic insulators of 3d metals, HSE06 missed the measured gap, mostly an edge of absorption, by 0.7 eV on average, and was usually too wide.", "Coordinates of k are in the reciprocal axes of the conventional cell.", "The remaining notes are on the crystal's structure and ground state.", "In our tests on oxides, the gap in r²SCAN with a U missed measured ones by 0.5 eV on average, and was about as often too wide as too narrow.", "r²SCAN+U can choose the wrong magnetic order, or give one to a crystal that really has none.", "With a U, an order of the d orbitals can distort a crystal far more than it really does."], "caution": "Some of these results are doubtful; see the notes after them.", "structure": {"cell": {"a": 7.41, "b": 9.269, "c": 6.497, "beta": 113.15}, "sites": [["Bi", "2a", 0, 0, 0], ["Mn", "2a", 0, 0.4293, 0], ["Mn", "4c", 0.2195, 0.7622, 0.541], ["B", "2b", 0, 0.043, 0.5], ["B", "2b", 0, 0.4779, 0.5], ["B", "4c", 0.2174, 0.7169, 0.0546], ["O", "2b", 0, 0.6291, 0.5], ["O", "2b", 0, 0.8941, 0.5], ["O", "4c", 0.0871, 0.4104, 0.3761], ["O", "4c", 0.092, 0.1101, 0.381], ["O", "4c", 0.161, 0.7973, 0.195], ["O", "4c", 0.1959, 0.2787, 0.0762], ["O", "4c", 0.2, 0.5683, 0.038]], "relaxed_in": "r²SCAN+U (U = 1.7 eV on Mn)", "starting_structure": "a calculated one from the Alexandria database"}, "values": {"refractive_index_at_long_wavelengths": 2.01, "electronic_permittivity": 4.06, "refractive_index_at_589_nm": 2.08, "refractive_index_at_589_nm_by_polarisation": {"perpendicular to the ab plane": 1.88, "at 3° from a": 2.15, "at 3° from b": 2.19}, "birefringence_at_long_wavelengths": 0.27, "birefringence_at_589_nm": 0.313, "abbe_number": 19, "onset_of_direct_absorption_at_1_per_μm_eV": 3.12, "onset_above_band_gap_eV": 0.27, "onset_of_direct_absorption_at_10_per_μm_eV": 3.98, "direct_absorption_at_589_nm_per_μm": 0, "efficiency_of_an_ideal_solar_cell_0.5_μm_thick_by_direct_absorption_percent": 3.5}, "ground_state": {"method": "r²SCAN+U", "program": "dft", "energy_above_hull_meV_per_atom": 24, "magnetic_order": "ferrimagnetic", "kind_of_order_is_decided_in_this_method": false}, "notes_on_the_results": {"notes": ["Every transition is moved up by 1.55 eV, which makes the least direct gap 2.93 eV, as in HSE06. The band gap in HSE06 is 2.85 eV, and without phonons nothing is absorbed between the two.", "The transition across r²SCAN+U's least direct gap, at the zone-boundary point k = (0, 0, 0.5), is forbidden or nearly so: its Kane energy 2|p|²/m is under 0.01 eV. No transition at that point up to 3.0 eV higher has a mean Kane energy of 1 eV.", "Some polarisation reaches 1 per μm at 3.08 eV, and at 3.22 eV all of them do, a spread of 0.14 eV. The first polarisation lies at 29° from a and the last at 41° from c, 86° apart.", "Up to 10 eV, the mean ε₂, smoothed, has peaks of 2.3 at 5.0 eV and 5.0 at 7.5 eV.", "Sunlight (AM1.5G) offers 2.7 mA/cm² above the band gap of 2.85 eV, of which a film 500 nm thick on a mirror, with no reflection at its front, absorbs 1.5 by direct transitions. With only the radiative loss of a perfect absorber with that gap, a film's efficiency would be 3.5%. That is as uncertain as the absorption near the edge.", "The shift exceeds the gap that it corrects, so the strength of the absorption near the edge is uncertain. Where that absorption is strong, the index is uncertain too, even at long wavelengths. In a magnet one shift for all transitions is crude, and those within an ion's own shell, which colour many such crystals, are missing. If p, d or f levels of Bi form a band edge, spin–orbit coupling mixes them, which can brighten a weak or forbidden transition, though not one that parity forbids, and can shrink the spread between polarisations.", "The remaining notes are on the crystal's structure and ground state.", "The crystal's relaxation began in space group R32 with 20 atoms in the primitive cell, and didn't keep that symmetry.", "The magnetic order is undecided, since most of the net moment is that of Mn spins, alone or in chains or layers, on which the other spins' couplings largely cancel, and no order was obtained that differs only in that these alternate.", "Against the structure on which the magnetic orders were first compared, the lowest one's relaxation strains the crystal by up to 6.3% and shifts atoms by up to 0.14 Å."]}, "run_times": {"this_property": ["HSE06 single point with band energies (20 atoms, 45 k-points, bands at 8 k-points, spin-polarised): 91 s on 16 vCPUs (AMD EPYC).", "r²SCAN+U single point with independent-particle optics, 2 runs (20 atoms, 180 k-points, spin-polarised): 97 s (1 k-point for the optics, 40 empty bands) and 12 min (65 empty bands) on 16 vCPUs (AMD EPYC).", "Together these used 4.0 vCPU-hours."]}}